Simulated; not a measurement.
{"formula": "Ti3RhIr2", "space_group": "P4/mmm", "property": "relaxed structure and formation energy", "method": {"name": "r²SCAN", "program": "dft", "known_error": "On alloys and other crystals with few anions or none in our tests, it missed measured formation enthalpies by 0.05 eV per atom and volumes by 1.5% on average. Its competing phases and elements may have used any of our builds. Put on one zero, their energies agreed within 0.13 meV per atom in nine of ten, but about one magnetic run in fifty ended in another state."}, "notes": ["A learned potential took the relaxation's first steps, and DFT finished it. No distortion of lower symmetry was looked for, except any that an order of spins or orbitals brings, so the crystal may be unstable against one.", "The values with spin–orbit coupling rest on a further run, with no atom moved. All the others leave it out.", "The hull is built from a list of measured and predicted phases of these elements, in the same method. Most of those were relaxed by a learned potential and then loosely by DFT, which in a few left the potential's cell as it was.", "In our tests the cohesive energies of 22 transition metals missed by 0.4 eV per atom on average, and a compound carries its elements' errors in proportion.", "The states at the Fermi level are averaged over about 0.1 eV.", "A label such as Ti1 counts that element's sites, in the structure's order.", "The formation energy is relative to ω-Ti (lower in r²SCAN than its usual form), fcc Rh and fcc Ir.", "Our list of phases has no other structure of this formula, so none was compared."], "values": {"formation_energy_eV_per_atom": -0.89, "energy_above_hull_meV_per_atom": 26, "cohesive_energy_eV_per_atom": 6.51, "band_gap_eV": 0.0, "states_at_fermi_level_per_eV_per_atom": 0.89, "unenhanced_sommerfeld_coefficient_mJ_per_K2_per_mol_of_atoms": 2.1, "density_g_per_cm3": 11.8, "volume_Å3_per_atom": 14.8, "magnetic_order": "none", "formation_energy_with_spin_orbit_eV_per_atom": -0.886, "band_gap_with_spin_orbit_eV": 0.0, "states_at_fermi_level_with_spin_orbit_per_eV_per_atom": 0.89, "dimensions_of_bonding": 3, "is_polar": false, "nearest_neighbours_Å": {"Ti–Rh": 2.69, "Ti–Ir": 2.7}, "neighbours": {"Ti1": "8 Ir at 2.70 Å and 6 Ti (4 at 2.93 and 2 at 3.46 Å)", "Ti2": "4 Rh at 2.69 Å, 4 Ir at 2.70 Å and 6 Ti (4 at 2.93, 1 at 3.43 and 1 at 3.46 Å)", "Rh": "8 Ti at 2.69 Å and 4 Rh at 2.93 Å [cuboctahedron]", "Ir": "8 Ti at 2.70 Å and 4 Ir at 2.93 Å [cuboctahedron]"}, "shortest_distances_of_other_pairs_Å": {"Rh–Ir": 3.44}, "lowest_mixture_of_other_formulas": [{"formula": "Ti2RhIr", "space_group": "Cmcm", "share_of_atoms": 0.667, "formation_energy_eV_per_atom": -0.895, "structure_is_by_analogy": true}, {"formula": "TiIr", "space_group": "Cmmm", "share_of_atoms": 0.333, "formation_energy_eV_per_atom": -0.957, "structure_is_from": "OQMD"}], "energy_above_that_mixture_meV_per_atom": 26}, "structure": {"cell": {"a": 2.931, "c": 10.341}, "sites": [["Ti", "1a", 0, 0, 0], ["Ti", "2g", 0, 0, 0.3342], ["Rh", "1d", 0.5, 0.5, 0.5], ["Ir", "2h", 0.5, 0.5, 0.1669]], "relaxed_in": "r²SCAN", "before_relaxation": {"source": "a calculated one from the Alexandria database", "space_group": "P4/mmm", "cell": {"a": 2.945, "c": 10.414}, "sites": [["Ti", "1a", 0, 0, 0], ["Ti", "2g", 0, 0, 0.3333], ["Rh", "1d", 0.5, 0.5, 0.5], ["Ir", "2h", 0.5, 0.5, 0.1655]]}}, "notes_on_the_results": {"notes": ["No lower state came from starting with parallel or opposed spins."]}, "run_times": {"relaxation_and_ground_state": ["The learned potential PET-MAD, first guess at the structure, which DFT may not use (6 atoms): 11 s on 4 vCPUs (AMD EPYC).", "r²SCAN single point, 22 runs: from 7 s (6 atoms, 392 k-points, light settings) to 40 s (12 atoms, 216 k-points, spin-polarised, light settings) on 4 vCPUs, summing to 6.9 min.", "r²SCAN relaxation (6 atoms, 486 k-points, 5 steps): 14 s on 4 vCPUs (Intel Xeon).", "r²SCAN single point with band energies (6 atoms, 484 k-points, bands at 241 k-points): 18 s on 4 vCPUs (AMD EPYC).", "r²SCAN single point with density of states (6 atoms, 200 k-points, 1,600-point k-mesh for the density of states): 12 s on 4 vCPUs (Intel Xeon).", "r²SCAN+SOC single point with density of states (6 atoms, 200 k-points, 1,600-point k-mesh for the density of states): 10 s on 16 vCPUs (Intel Xeon).", "Together these used 34 vCPU-minutes."]}}